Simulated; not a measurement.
{"formula": "TiCrCo", "space_group": "Imma", "property": "plasma frequency and Fermi velocity", "method": {"name": "r²SCAN", "program": "The DFT code and BoltzTraP2 26.3.1", "known_error": "In our tests on 28 metals, its plasma frequencies missed the measured ones by 13% in the median and were mostly too high, most of all in the magnets Fe and FeSn, at 1.7 and 2.6 times the measured."}, "notes": ["BoltzTraP2 interpolated the bands from 1376 irreducible k-points. The sums over the Fermi surface are at 300 K, without spin–orbit coupling, averaged over magnetic domains. The plasma frequency is Drude's, unscreened. All electrons are taken to have one mean free path λ, which isn't calculated. Correlations that make electrons heavier are left out.", "These are the figures of the magnetic order that is given, and can change much with that order.", "The remaining notes are on the crystal's structure and ground state.", "r²SCAN puts the magnetic metals Cr, Fe and Co too low in energy beside many of their compounds, so one that has been made can seem unstable, most of all where that element is among its competing phases.", "r²SCAN can give a metal moments that are too large, or that the real one lacks, and can choose the wrong order."], "caution": "The crystal's structure or ground state is in some doubt; see the notes after the results.", "structure": {"cell": {"a": 4.609, "b": 4.902, "c": 6.866}, "sites": [["Ti", "4e", 0, 0.25, 0.6229], ["Cr", "4c", 0.25, 0.25, 0.25], ["Co", "4a", 0, 0, 0]], "relaxed_in": "r²SCAN", "starting_structure": "a calculated one from the Alexandria database"}, "values": {"plasma_frequency_eV": 3.42, "rms_fermi_velocity_1e5_m_per_s": 2.75, "resistivity_times_mean_free_path_1e-16_ohm_m2": 12.0, "lowest_plasma_frequency_eV": 3.37, "highest_plasma_frequency_eV": 3.5, "resistivity_times_mean_free_path_along_best_axis_1e-16_ohm_m2": 11.4, "resistivity_times_mean_free_path_along_worst_axis_1e-16_ohm_m2": 12.6}, "ground_state": {"method": "r²SCAN", "program": "dft", "energy_above_hull_meV_per_atom": 214, "magnetic_order": "antiferromagnetic"}, "notes_on_the_results": {"notes": ["The plasma frequency is 3.50 eV along b, 3.40 along a and 3.37 along c, with a root mean square of 3.42. On their own k-mesh, these sums have 0.77 states per eV and atom at the Fermi level.", "The resistivity times λ is 11.4 × 10⁻¹⁶ Ω m² along b, 12.2 along a and 12.6 along c, with a harmonic mean of 12.0.", "The remaining notes are on the crystal's structure and ground state.", "In its magnetic order, a distortion strains the crystal by up to 0.9%, which is averaged out in the structure that is given."]}, "run_times": {"this_property": ["r²SCAN single point with band energies, 4 runs (6 atoms, 1,100 k-points, spin-polarised): from 35 s (bands at 320 k-points) to 1.8 min (bands at 688 k-points) on 16 vCPUs (Intel Xeon), summing to 4.0 min.", "BoltzTraP2, band interpolation and Boltzmann transport, 2 runs (6 atoms, 12 bands): 8 s (504 irreducible k-points) and 14 s (1,376 irreducible k-points) on 4 vCPUs (AMD EPYC).", "Together these used 65 vCPU-minutes."]}}